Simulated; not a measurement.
{"formula": "LiNH2", "space_group": "I-4", "property": "relaxed structure and formation energy", "method": {"name": "r²SCAN", "program": "dft", "known_error": "On compounds other than oxides and halides in our tests, it missed measured formation enthalpies by 0.06 eV per atom and volumes by 1.6% on average. Its competing phases and elements may have used any of our builds. Put on one zero, their energies agreed within 0.13 meV per atom in nine of ten, but about one magnetic run in fifty ended in another state."}, "notes": ["The hull is built from a list of measured and predicted phases of these elements, in the same method. Most of those were relaxed by a learned potential and then loosely by DFT, which in a few left the potential's cell as it was.", "The formation energy leaves out zero-point energy, which matters with so much hydrogen, and in our tests those of compounds rich in N–H bonds lay 0.06 to 0.19 eV per atom below their measured enthalpies.", "A label such as Li1 counts that element's sites, in the structure's order.", "The formation energy is relative to bcc Li, N₂ molecules and H₂ molecules.", "The gap in r²SCAN is typically 20 to 30% too narrow, by our tests."], "structure": {"cell": {"a": 4.942, "c": 10.257}, "sites": [["Li", "2a", 0, 0, 0], ["Li", "2c", 0, 0.5, 0.25], ["Li", "4e", 0, 0, 0.2435], ["N", "8g", 0.2309, 0.255, 0.1341], ["H", "8g", 0.0836, 0.3325, 0.6248], ["H", "8g", 0.1099, 0.7292, 0.4412]], "relaxed_in": "r²SCAN", "before_relaxation": {"source": "a measured one, of the deuterated compound, from the Crystallography Open Database", "space_group": "I-4", "cell": {"a": 5.037, "c": 10.28}, "sites": [["Li", "2a", 0, 0, 0], ["Li", "2c", 0, 0.5, 0.25], ["Li", "4e", 0, 0, 0.2458], ["N", "8g", 0.2284, 0.2548, 0.1352], ["H", "8g", 0.111, 0.362, 0.63], ["H", "8g", 0.113, 0.735, 0.436]]}}, "values": {"formation_energy_eV_per_atom": -0.563, "energy_above_hull_meV_per_atom": 0, "cohesive_energy_eV_per_atom": 3.32, "band_gap_eV": 3.88, "gap_is_direct": false, "least_direct_gap_eV": 4.07, "density_g_per_cm3": 1.22, "volume_Å3_per_atom": 7.83, "magnetic_order": "none", "dimensions_of_bonding": 3, "is_polar": false, "nearest_neighbours_Å": {"N–H": 1.02, "Li–N": 2.04}, "neighbours": {"Li1": "4 N at 2.19 Å [LiN₄ tetrahedron, angles 102 to 113°]", "Li2": "4 N at 2.04 Å [LiN₄ tetrahedron]", "Li3": "4 N (2 at 2.04 and 2 at 2.19 Å) [LiN₄ tetrahedron, angles 104 to 113°]", "N": "2 H at 1.02 Å (102° apart) and 4 Li (2 at 2.04 and 2 at 2.19 Å)", "H1": "1 N at 1.02 Å, facing 1 N at 2.72 Å (N–H···N 154°)", "H2": "1 N at 1.02 Å, facing 1 N at 2.73 Å (N–H···N 176°)"}, "shortest_distances_of_other_pairs_Å": {"Li–Li": 2.47}, "lowest_mixture_of_other_formulas": [{"formula": "Li3(NH)(NH2)", "space_group": "Pm", "share_of_atoms": 0.571, "formation_energy_eV_per_atom": -0.55, "structure_is_from": "the Materials Project"}, {"formula": "Li(NH3)2NH2", "space_group": "C222_1", "share_of_atoms": 0.429, "formation_energy_eV_per_atom": -0.393, "structure_is_by_analogy": true}], "energy_above_that_mixture_meV_per_atom": -80}, "measured": ["Measured at an unlisted temperature: a = 5.037 Å and c = 10.280 Å (Atomkernenergie 21, 275, 1973; COD 1535838). That crystal had deuterium in place of hydrogen. The relaxed volume is 4.0% smaller. In the measured cell, the relaxed fractional coordinates put every atom but H within 0.03 Å of its measured place, and every H within 0.21 Å.", "The measured enthalpy of formation is −0.465 eV per atom, at 298 K, from a table of selected values, taken here to be of the form with space group I-4 (assessed by Wagman et al., NBS Technical Note 270-8, 1981).", "The measured melting point is 646 K (quoted by Yamawaki et al., in a conference abstract).", "The measured highest Raman-active phonon that isn't an LO mode is 3324 cm⁻¹, by Raman spectroscopy, on a powder (Makepeace et al., Physical Chemistry Chemical Physics, 2021).", "A measured enthalpy of formation is usually for about 298 K, and from the elements in their standard states. It includes zero-point motion and the heat that the compound and its elements take up from 0 K, which a calculated formation energy leaves out.", "Measured: density 1.18 g/cm³ (298 K).", "Measured: density 1.178 g/cm³ (290.65 K).", "Measured: density 1.178 g/cm³ (tetragonal).", "Measured: formation enthalpy -179.5 kJ/mol (powder, 298.15 K, National Bureau of Standards selected thermochemical value).", "Measured: formation enthalpy -179.5 kJ/mol (single crystal, 298 K).", "Measured: volume 8.13 Å³/atom (diffraction).", "Measured: volume 8.15 Å³/atom (diffraction)."], "notes_on_the_results": {"notes": ["DFT reaches this structure both by itself and after a learned potential has taken the relaxation's first steps. No distortion of lower symmetry was looked for, except any that an order of spins or orbitals brings, so the crystal may be unstable against one.", "Through its 4 N, Li1 shares edges with 2 Li, and corners with 8 Li (Li–N–Li 115 to 174°). Through its 4 N, Li2 shares edges with 4 Li, and corners with 4 Li (Li–N–Li 115°). Through its 4 N, Li3 shares edges with 3 Li, and corners with 6 Li (Li–N–Li 111 to 174°).", "Only estimates put some other structures of this formula higher, so one may still be lower. They rest partly on a stored DFT result in the DFT code's r²SCAN+rVV10, shifted by a fit to the scale of the DFT code's r²SCAN, and partly on structures that a learned potential relaxed, and DFT didn't. The nearest are in space groups Fddd, P-42_1m and Pbcm, and are estimated to lie about 5, 15 and 270 meV per atom higher.", "The relaxed crystal is itself among the listed phases, one from the Materials Project, and the Materials Project or the COD lists a sample in its space group.", "No moments survive from a start with parallel spins.", "The band gap is indirect, from the zone-boundary point k = (0.5, 0.5, 0) to Γ. The least direct gap lies at Γ. Here k is in the reciprocal axes of the conventional cell."]}, "run_times": {"relaxation_and_ground_state": ["r²SCAN single point, 3 runs (16 atoms): from 7 s (75 k-points, spin-polarised) to 12 s (288 k-points) on 4 vCPUs (AMD EPYC), summing to 27 s.", "r²SCAN relaxation, 2 runs (16 atoms, 6 steps): 7 s (75 k-points) and 7 s (4×4×4 k-mesh) on 4 vCPUs (AMD EPYC).", "r²SCAN single point with band energies, 2 runs (16 atoms, 75 k-points): 6 s (bands at 8 k-points) and 13 s (bands at 80 k-points) on 4 vCPUs (AMD EPYC).", "Together these used 4.0 vCPU-minutes."]}}